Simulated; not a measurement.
{"formula": "SrGe2S5", "space_group": "Fd-3m", "property": "large polarons", "method": {"name": "r²SCAN+rVV10, by Fröhlich's model and Feynman's solution of it, from the band masses, the Born charges and the vibrations at Γ, with the response to a field in r²SCAN", "program": "dft", "known_error": "In our tests on six simple semiconductors and halides, the electrons' coupling lay within 20% of the value that follows from measurements in five (listed by Devreese, arXiv:cond-mat/0004497) and was half of it in CuCl (whose measured phonon we took from memory), and holes, edges of d or f bands and compounds of Pb, Bi or Po weren't tested."}, "notes": ["Masses are in electron masses, at the polar phonons' energy from each band edge, and α is the Fröhlich coupling. The model leaves out short-range forces, which can trap a carrier whatever its α.", "The remaining notes are on the crystal's structure and ground state.", "The gap in r²SCAN+rVV10 is typically 20 to 30% too narrow, by our tests."], "caution": "Some of these results are doubtful; see the notes after them.", "values": {"electron_frohlich_coupling": null, "electron_polaron_binding_meV": null, "electron_polaron_mass_m_e": null, "hole_frohlich_coupling": null, "hole_polaron_binding_meV": null, "hole_polaron_mass_m_e": null, "mean_longitudinal_polar_phonon_meV": null}, "structure": {"origin_choice": 2, "cell": {"a": 14.666}, "sites": [["Sr", "16c", 0, 0, 0], ["Ge", "32e", 0.2903, 0.2903, 0.2903], ["S", "32e", 0.2059, 0.2059, 0.2059], ["S", "48f", 0.4472, 0.125, 0.125]], "relaxed_in": "r²SCAN+rVV10", "starting_structure": "a guess, made by putting other elements into another crystal's structure, and relaxing or resizing it with learned potentials"}, "ground_state": {"method": "r²SCAN+rVV10", "program": "dft", "energy_above_hull_meV_per_atom": 3, "magnetic_order": "none"}, "notes_on_the_results": {"notes": ["A vibration at Γ is imaginary, at 25i cm⁻¹, so the crystal would distort. That vibration's kinetic energy is 55% Sr, 29% S and 16% Ge.", "ε∞ is 4.87. What follows is for the undistorted crystal, and leaves out any vibration that stays imaginary with the long wave's own field. By the others, 1/ε∞ − 1/ε₀, as a mean over directions, is 0.128. The longitudinal polar modes that screen most lie between 9 and 57 meV. One mean stands for them only roughly. Of all this, only ε∞ counts as a value.", "Electrons, at L: the conductivity mass is 0.78, and α uses ⟨√m⟩² = 0.91. Summed over the polar modes, α is 3.39, and with a mean phonon of 19 meV the length √(ħ/2mω) is 14.7 Å. The polaron is bound by 69.4 meV, and its mass is 2.1. With the band's anisotropy, the coupling is taken to add to the polaron's mass as α = 4.13 would in a round band. By direction and band, the masses run from about 0.54 to 3.7 or more, so one mass stands for them only roughly. None of these numbers for the electrons counts as a value, since the crystal would distort.", "Holes, at L: the conductivity mass is 0.85, and α uses ⟨√m⟩² = 0.97. Summed over the polar modes, α is 3.50, and with a mean phonon of 19 meV the length √(ħ/2mω) is 14.2 Å. The polaron is bound by 71.8 meV, and its mass is 2.3. With the band's anisotropy, the coupling is taken to add to the polaron's mass as α = 4.14 would in a round band. By direction and band, the masses run from about 0.60 to 3.4 or more, so one mass stands for them only roughly. None of these numbers for the holes counts as a value, since the crystal would distort."]}, "run_times": {"this_property": ["r²SCAN+rVV10 finite-difference Γ-point phonons with their ground state (32 atoms, 3×3×3 k-mesh): 95 s on 16 vCPUs (AMD EPYC).", "r²SCAN DFPT permittivity and Born charges with their ground state (32 atoms, 3×3×3 k-mesh, further k-points of its own for the field's response): 32 s on 16 vCPUs (AMD EPYC).", "r²SCAN+rVV10 single point with band energies (32 atoms, 16 k-points, bands at 35 k-points): 22 s on 16 vCPUs (AMD EPYC).", "Together these used 40 vCPU-minutes."]}}